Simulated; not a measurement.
{"formula": "TlAuCl4", "space_group": "C2/c", "property": "orbital make-up of the electronic states", "method": {"name": "r²SCAN+rVV10, with Löwdin's projections of the states", "program": "our DFT code", "known_error": "In our tests on 61 crystals, our DFT code and VASP agreed within 0.05 eV on a centre and 1 point on a share nine times in ten, but another choice of orbitals often changes a share by 10 to 60% of itself, and typically moves a centre by 0.1 eV, or by 0.3 for an early metal's d and 0.7 for a metal's p."}, "notes": ["Our DFT code projects the states on free atoms' orbitals, made orthogonal by Löwdin's method, and our own script averages over energy, so counts and shares are approximate.", "A shell's centre is the mean energy of the middle 80% of its filled states, over all its element's atoms, and its marks are the means around their 10% and 90% points. Its count includes its share of the bonds, so a formally empty shell has one too.", "Energies are from the valence-band top, and states are counted down to −12 eV, or −17 for Tl 6s, Tl 6p and Cl 3p. A shell may have gaps between its marks, so its centre is a mean and needn't be a level. Weight in a distant band can pull a mark far out, and the centre too.", "The shares of the highest filled and the lowest empty state are means over any states that are degenerate with them. Those within 0.3 eV can differ, since a flatter band nearby can outweigh that state.", "The rest of the states lies in shells that aren't named, such as most elements' outer s, or in no orbital, as between the atoms. Most metals' empty p shells aren't projected on, so their neighbours' counts and shares take in part of that weight.", "These states are calculated without spin–orbit coupling, which would split Au 5d and Tl 6p.", "The remaining notes are on the crystal's structure and ground state.", "In our tests on compounds of Rh, Ir, Pd, Pt or Au with oxygen or a halogen, the gap in r²SCAN+rVV10 was typically 30 to 50% narrower than HSE06's, which may itself be too wide."], "structure": {"cell": {"a": 11.974, "b": 5.681, "c": 9.704, "beta": 100.42}, "sites": [["Tl", "4e", 0, 0.2348, 0.25], ["Au", "4c", 0.25, 0.25, 0], ["Cl", "8f", 0.0569, 0.2568, 0.9276], ["Cl", "8f", 0.2307, 0.0571, 0.6495]], "relaxed_in": "r²SCAN+rVV10", "starting_structure": "a measured one from the Crystallography Open Database"}, "values": {"filled_shells": {"Tl 6s": {"electrons_per_atom": 2.0, "centre_eV": -2.63, "lower_mark_eV": -4.6, "upper_mark_eV": -0.2}, "Tl 6p": {"electrons_per_atom": 0.7, "centre_eV": null, "lower_mark_eV": null, "upper_mark_eV": -1.0}, "Au 5d": {"electrons_per_atom": 9.0, "centre_eV": -3.93, "lower_mark_eV": -5.7, "upper_mark_eV": -1.3}, "Cl 3p": {"electrons_per_atom": 5.3, "centre_eV": -1.99, "lower_mark_eV": -4.9, "upper_mark_eV": -0.6}}, "shares_within_0.3_eV_of_the_valence_band_top_percent": {"Cl 3p": 64, "Tl 6s": 27, "Au 5d": 9, "the rest": 1}, "shares_within_0.3_eV_of_the_conduction_band_bottom_percent": {"Cl 3p": 64, "Au 5d": 31, "Tl 6p": 1, "the rest": 4}, "shares_of_the_highest_filled_state_percent": {"Cl 3p": 58, "Tl 6s": 31, "Au 5d": 11, "the rest": 1}, "shares_of_the_lowest_empty_state_percent": {"Cl 3p": 58, "Au 5d": 32, "Tl 6p": 5, "the rest": 5}}, "ground_state": {"method": "r²SCAN+rVV10", "program": "our DFT code", "energy_above_hull_meV_per_atom": 0, "magnetic_order": "none"}, "notes_on_the_results": {"notes": ["Part of Tl 6p lies far down, among the s bands, which pull its lower mark down to −14.8 eV, and can pull its centre too, which comes out at −5.03 eV, so neither is given as a value."]}, "run_times": {"this_property": ["Our DFT code, r²SCAN+rVV10 single point with density of states (12 atoms, 75 k-points, 726-point k-mesh for the density of states): 32 s on 16 vCPUs (AMD EPYC)."]}}